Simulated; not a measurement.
{"formula": "Rb2PtAs2", "space_group": "Cmcm", "property": "Seebeck coefficient against doping and temperature", "of": {"carriers": "electrons"}, "method": {"name": "Boltzmann equation at a constant relaxation time, on HSE06's bands with spin–orbit coupling, as our own script fitted them to its levels and r²SCAN's", "program": "The DFT code and BoltzTraP2 26.3.1", "known_error": "In our tests on 16 doped crystals with gaps under 1 eV in r²SCAN, it missed 66 measured coefficients by 20 μV/K in the median, and nine in ten by under 70."}, "notes": ["BoltzTraP2 interpolated the bands from 637 k-points that symmetry leaves distinct, and misses further points near the edges by about 1 meV.", "Each mass is that of one parabolic band with as many electrons and the same conductivity or Seebeck coefficient. Those are of the electrons alone, and count the undoped crystal's own among them.", "While one sign of carrier conducts, the coefficient depends on how the relaxation time changes with energy, and not on its length. The second set of values has scattering in proportion to the density of states, which in doped crystals missed measurements by more, nearly always falling short, and sometimes had the wrong sign.", "The highest power factor is sought among the dopings of 10¹⁷ to 10²¹ per cm³ that give the coefficient the carriers' own sign, and leave the Fermi level within 0.5 eV of the gap.", "Doping only moves the Fermi level in the static crystal's bands, which is crude at 10²¹ per cm³. Phonon drag and polarons are left out, and whether the crystal can be so doped or so heated isn't calculated."], "caution": "Some of these results are doubtful; see the notes after them.", "values": {"net_doping_per_cm3": [1e+18, 1e+19, 1e+20, 1e+21], "seebeck_coefficient_microvolt_per_K": {"300 K": [-540, -344, -168, -62], "600 K": [-654, -457, -266, -102], "900 K": [-614, -508, -313, -128]}, "seebeck_coefficient_with_scattering_by_density_of_states_microvolt_per_K": {"300 K": [-475, -277, -83, -61], "600 K": [-575, -378, -189, -84], "900 K": [-568, -447, -256, -108]}, "seebeck_coefficient_by_axis_microvolt_per_K": {"a": {"300 K": [-539, -343, -169, -64], "600 K": [-657, -459, -268, -104], "900 K": [-702, -512, -316, -131]}, "b": {"300 K": [-611, -414, -214, -29], "600 K": [-662, -464, -265, -81], "900 K": [-691, -506, -309, -129]}, "c": {"300 K": [-536, -339, -156, -54], "600 K": [-640, -442, -251, -90], "900 K": [-239, -486, -297, -114]}}, "conductivity_over_relaxation_time_1e18_per_ohm_m_s": {"300 K": [0.078, 0.78, 7.1, 44], "600 K": [0.057, 0.57, 5.4, 43], "900 K": [0.056, 0.48, 4.7, 40]}, "conductivity_over_relaxation_time_by_axis_1e18_per_ohm_m_s": {"a": {"300 K": [0.19, 1.9, 17, 110], "600 K": [0.14, 1.4, 13, 110], "900 K": [0.13, 1.2, 12, 100]}, "b": {"300 K": [0.0033, 0.034, 0.41, 2.5], "600 K": [0.0033, 0.033, 0.32, 2.3], "900 K": [0.003, 0.028, 0.27, 2.2]}, "c": {"300 K": [0.039, 0.39, 3.5, 18], "600 K": [0.026, 0.26, 2.5, 17], "900 K": [0.032, 0.21, 2.0, 16]}}, "undoped_seebeck_coefficient_microvolt_per_K": {"600 K": -274, "900 K": -177}, "undoped_seebeck_coefficient_with_scattering_by_density_of_states_microvolt_per_K": {"600 K": -500, "900 K": -194}, "undoped_seebeck_coefficient_by_axis_microvolt_per_K": {"a": {"600 K": -1112, "900 K": -803}, "b": {"600 K": -1068, "900 K": -736}, "c": {"600 K": 677, "900 K": 507}}, "undoped_conductivity_over_relaxation_time_1e18_per_ohm_m_s": {"600 K": 0.00043, "900 K": 0.026}, "undoped_conductivity_over_relaxation_time_by_axis_1e18_per_ohm_m_s": {"a": {"600 K": 0.00067, "900 K": 0.039}, "b": {"600 K": 1.6e-05, "900 K": 0.00093}, "c": {"600 K": 0.00061, "900 K": 0.037}}, "undoped_carriers_of_each_sign_per_cm3": {"600 K": 4800000000000000.0, "900 K": 3.2e+17}, "fermi_level_above_the_conduction_band_bottom_eV": {"300 K": [-0.1, -0.04, 0.04, 0.16], "600 K": [-0.27, -0.15, -0.02, 0.15], "900 K": [-0.45, -0.28, -0.09, 0.14]}, "conductivity_mass_in_electron_masses": {"300 K": [0.36, 0.36, 0.4, 0.64], "600 K": [0.49, 0.5, 0.52, 0.66], "900 K": [0.58, 0.59, 0.6, 0.7]}, "seebeck_mass_in_electron_masses": {"300 K": [1.4, 1.4, 1.6, 2.1], "600 K": [1.7, 1.7, 1.8, 1.8], "900 K": [1.7, 1.7, 1.7, 1.6]}, "highest_power_factor_over_relaxation_time_1e10_W_per_m_K2_s": {"300 K": 22, "600 K": 52, "900 K": 72}, "doping_at_that_power_factor_per_cm3": {"300 K": 4e+20, "600 K": 4e+20, "900 K": 6e+20}, "seebeck_coefficient_at_that_power_factor_microvolt_per_K": {"300 K": -103, "600 K": -156, "900 K": -170}, "gap_of_these_bands_eV": 1.15}, "structure": {"cell": {"a": 6.592, "b": 14.595, "c": 6.214}, "sites": [["Rb", "4c", 0, 0.2048, 0.25], ["Rb", "4c", 0, 0.5848, 0.25], ["Pt", "4a", 0, 0, 0], ["As", "8g", 0.1837, 0.8937, 0.25]], "relaxed_in": "r²SCAN+rVV10", "starting_structure": "a calculated one from the Materials Project"}, "ground_state": {"method": "r²SCAN+rVV10", "program": "dft", "energy_above_hull_meV_per_atom": 0, "magnetic_order": "none"}, "notes_on_the_results": {"notes": ["The bands are r²SCAN's, corrected by a fit to HSE06's own levels at 38 k-points. Near the edges the fit misses a point that is left out of it by about 6 meV, on average.", "The bands have a gap of 1.15 eV, against a gap of 0.60 eV in r²SCAN with spin–orbit coupling.", "Within 0.3 eV of their bottom, the conduction bands have minima at the zone-boundary point k = (0.5, 0.5, 0) (one valley) and at a point near k = (0.53, 0, 0.28) (4 valleys, 0.06 eV higher). Here k is in the reciprocal axes of the conventional cell. Near the conduction band's bottom the fit misses one of HSE06's own levels by 27 meV, so a valley there may be only the fit's, and the electrons' masses and coefficients may be well off. Valleys with a barrier of under 15 meV between them count as one.", "The undoped crystal's own electrons and holes change the coefficient by 10 μV/K or more up to 10¹⁸ per cm³ at 900 K, and the second set's often at heavier doping and lower temperature too. Those values hang on the gap, and on giving electrons and holes the same relaxation time.", "The undoped values hang on the gap, and the coefficient above all on the assumption that electrons and holes have the same relaxation time. At 600 K they hold only for a perfect crystal, since a real one's defects can outnumber so few carriers. At 600 K the coefficient can be tens of μV/K off, since the sums count no state over 18 kT from the Fermi level. At 300 K the gap is too wide for the sums to give them.", "The values without an axis are for grains of all orientations side by side. It can conduct under 5% as well along b as it does at best, so the coefficient there is of little use, and a few carriers of the other sign can set it.", "The remaining notes are on the crystal's structure and ground state.", "An estimate puts this formula's other structure higher. It rests on a stored DFT result in the DFT code's r²SCAN, shifted by a fit to the scale of the DFT code's r²SCAN+rVV10. Only the shift depends on a structure that a learned potential relaxed.", "At its size, the gap in r²SCAN+rVV10 is typically 20 to 40% too narrow, by our tests, and can be under half the real one."]}, "run_times": {"this_property": ["r²SCAN single point, 2 runs (10 atoms): 9 s (36 k-points) and 12 s (128 k-points) on 4 vCPUs (AMD EPYC).", "r²SCAN single point with band energies (10 atoms, 96 k-points, bands at 97 k-points): 9 s on 16 vCPUs (AMD EPYC).", "r²SCAN single point with band energies, 3 runs (10 atoms, 96 k-points): from 12 s (bands at 10 k-points) to 21 s (bands at 52 k-points) on 4 vCPUs (AMD EPYC), summing to 53 s.", "r²SCAN+SOC single point with band energies, 13 runs (10 atoms, 64 k-points): from 11 s (bands at 8 k-points) to 51 s (bands at 86 k-points) on 16 vCPUs, summing to 5.7 min.", "Gaussian-process model of a hybrid's correction to the bands, 3 runs: 1 to 2 s each on 4 vCPUs (AMD EPYC), summing to 5 s.", "HSE06+SOC single point with band energies, 3 runs (10 atoms, 3×3×3 k-mesh, light settings): from 56 s (bands at 9 k-points) to 1.7 min (bands at 12 k-points) on 32 vCPUs, summing to 3.9 min.", "BoltzTraP2, band interpolation and Boltzmann transport (10 atoms, 8 bands, 637 irreducible k-points): 14 s on 4 vCPUs (AMD EPYC).", "BoltzTraP2, band interpolation and search for valleys (10 atoms, 8 bands, 637 irreducible k-points): 11 s on 4 vCPUs (AMD EPYC).", "Together these used 3.7 vCPU-hours."]}}